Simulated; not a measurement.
{"formula": "La2SF4", "space_group": "R-3m", "property": "Bader charges", "method": {"name": "r²SCAN, with Bader's analysis of the density", "program": "our DFT code", "known_error": "In our tests on over 100 crystals, our DFT code's and VASP's mean charges of an element differed by 0.01 e in the median, and by about 0.3 e at most, in perchlorates, where our DFT code's match a calculation with all the electrons."}, "notes": ["A Bader charge is not an oxidation state: in a salt it's usually smaller, and in an alloy it also counts how the atoms share the space.", "Our own script averages the atoms' charges, and gives any maximum of the density on a bond between two like atoms of a non-metal or metalloid to those atoms.", "The remaining notes are on the crystal's structure and ground state.", "The gap of a halide in r²SCAN is typically 25 to 35% too narrow, by our tests."], "values": {"mean_charges_e": {"La": 2.28, "S": -1.33, "F": -0.8}, "mean_basin_volumes_Å3": {"La": 18.0, "S": 29.1, "F": 12.1}}, "structure": {"cell": {"a": 4.16, "c": 22.676}, "sites": [["La", "6c", 0, 0, 0.2455], ["S", "3a", 0, 0, 0], ["F", "6c", 0, 0, 0.1386], ["F", "6c", 0, 0, 0.429]], "relaxed_in": "r²SCAN", "starting_structure": "a calculated one, made by putting other elements into a structure from the Materials Project or the Crystallography Open Database and relaxing it with the learned potential PET-OMat"}, "ground_state": {"method": "r²SCAN", "program": "our DFT code", "energy_above_hull_meV_per_atom": 0, "magnetic_order": "none"}, "run_times": {"this_property": ["Our DFT code, r²SCAN single point with Bader charges (7 atoms, 392 k-points): 11 s on 4 vCPUs (Intel Xeon)."]}}